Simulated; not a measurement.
{"material": "amorphous SiO₂/largely crystalline HfO₂ with an oxide layer of 75% Sc and 25% Ti", "family": "dipole layers between amorphous silica and largely crystalline hafnia", "design": {"dopant": "Ti", "codopant": "Sc", "share": 75}, "added_cations_1e14_per_cm2": {"Sc": 5.44, "Ti": 1.81}, "method": "Learned potentials made this structure. NEP89 quenched the two films, and PET-MAD relaxed them, and then, with every mass set to 25 u, melted the middle of the stack at 5000 K, held it at 3200 K for 4.5 ps, cooled it to 1400 K in 9 ps and then to 100 K, and relaxed it. r²SCAN at 500 eV (PAW, Γ point, dipole correction) then relaxed it for up to 12 steps, towards 0.12 eV/Å. Atoms tagged 0 stayed where the potentials put them, and those tagged 2 moved as one body. The undoped stacks' and crystalline oxides' values were calculated beforehand in the DFT code, with the same PAW files. A threshold shift is the vacuum step of a blank, which is the same stack with a layer of HfO₂, less this stack's.", "check_against_measurements": "This method missed its check: for six elements, differences between mean shifts were 0.32 V off, where 0.25 was allowed and predicting no change gives 0.44. That supports a large change's direction, and not its size. The other quantities are unchecked. Measured with Sc alone, in other stacks: −0.05 V for a whole film of its oxide, with fixed charge taken out (Adachi et al., ECS Transactions 11(4), 157, 2007). Measured with Ti alone, in other stacks: about +0.25 V for 1 nm of its oxide (Maeng et al., Applied Physics Letters 96, 082905, 2010).", "limits": "There is no silicon channel, gate metal or fixed charge, and the layer was put at the interface by hand. The potentials have no explicit long-range electrostatics. PET-MAD's energies favour large dipoles more than r²SCAN's do, so it probably exaggerates differences between layers. The slab's free faces can set its gap. The melt's height is fixed by an assumed volume for each oxide, which the added thickness mostly repeats.", "note": "This is one small glass. Its step scatters from glass to glass by 0.6 to 1.2 V, depending on the layer, so only the mean of many is a prediction. A state's shares are as the DFT code divides it among the atoms, and another division would give other shares.", "zero_of_the_shifts": "The blank only adds HfO₂ to HfO₂, which should shift nothing, yet its vacuum step lies 0.26 ± 0.05 V from that of the stack with no layer, for an unknown cause. So the zero of these shifts is unsure by about that much, and those from the blank were mostly more negative than the measured ones. This layer's mean shift is negative from the blank and positive from the stack with no layer, so the calculation doesn't show which way it moves a threshold.", "threshold_shift_of_all_cells_V": {"mean": -0.134, "standard_error": 0.06, "cells": 128, "mean_from_the_stack_with_no_layer": 0.131}, "r2SCAN": {"vacuum_step_hafnia_less_silica_eV": -1.97, "slab_gap_eV": 3.846, "highest_filled_state_shares": {"Si": 0.01, "O": 0.95, "Hf": 0.02, "Sc": 0.01, "Ti": 0.01}, "lowest_empty_state_shares": {"Si": 0.01, "O": 0.21, "Hf": 0.04, "Sc": 0.03, "Ti": 0.71}, "threshold_shift_V": 0.722, "largest_force_left_eV_per_angstrom": 0.114, "dopants": {"Sc": {"effective_coordination_number": 4.58, "oxygen_bond_angstrom": 2.069, "share_of_its_oxygens_on_Si": 0.52, "share_of_its_oxygens_on_Hf": 0.56}, "Ti": {"effective_coordination_number": 4.49, "oxygen_bond_angstrom": 1.887, "share_of_its_oxygens_on_Si": 0.5, "share_of_its_oxygens_on_Hf": 0.5}}, "Si_O_Si_bridges": 40, "oxygens_on_one_Si": 16, "O_O_bonds": 0}, "structure_from_the_learned_potentials": {"cell_angstrom": [10.5, 10.5, 29.0], "elements": "Si O O O O O O Si O Si O O Si O Si Si O O O O O O O Si O Si Si Si O Si O O Si O Si O O O Si Si O O O O O O Si Si O O O O O O Si Si O O O O O Si Si O O O O Si O Si O Si Hf O O Hf O O Hf Hf Hf O O Hf O O Hf O O O O O O Hf Hf O O Hf O O O O O O O O Hf O O Hf O O Hf Hf O O Hf O O O O O O Hf O Hf O O O Hf O O O Hf Hf Hf Hf O O O O O Hf Hf O O Sc O O Sc O Ti O Sc O O O O O Sc Ti O O Sc Sc", "tags": "111010101010111010011001010101100011111010010110000111001101001101000001211112221112221121212212111211121112221221221211222121111212212121212222111111111111111111111", "positions_angstrom": [[7.6, 3.722, 12.052], [7.0, 8.815, 17.761], [0.329, 6.561, 12.344], [4.388, 4.452, 6.351], [2.542, 7.989, 12.305], [7.135, 4.186, 6.284], [2.969, 10.045, 10.802], [8.097, 5.47, 6.659], [7.592, 2.166, 12.606], [2.338, 1.19, 6.095], [6.336, 1.464, 10.052], [5.652, 2.505, 7.728], [5.774, 7.771, 9.898], [6.864, 6.566, 10.196], [10.346, 5.141, 12.934], [0.326, 8.301, 8.72], [7.824, 7.394, 14.796], [5.387, 7.601, 8.329], [7.51, 8.94, 7.262], [4.876, 3.096, 14.562], [4.227, 8.158, 15.26], [2.685, 3.723, 8.063], [7.8, 0.941, 7.853], [1.023, 2.646, 11.593], [9.202, 10.196, 5.707], [5.66, 4.456, 14.112], [0.176, 9.542, 6.038], [0.97, 7.953, 12.87], [9.549, 5.746, 5.958], [3.465, 1.03, 11.198], [10.262, 5.415, 14.565], [5.148, 8.707, 6.067], [6.307, 1.23, 8.5], [0.181, 9.492, 7.652], [2.851, 8.443, 10.71], [0.826, 8.2, 14.442], [9.594, 8.451, 9.786], [4.257, 7.66, 10.569], [7.302, 5.205, 9.403], [5.132, 10.328, 6.323], [8.849, 4.596, 12.667], [1.743, 5.409, 6.123], [5.978, 4.854, 8.565], [0.945, 4.112, 12.311], [0.517, 6.892, 7.93], [3.509, 1.838, 9.785], [3.916, 6.549, 15.492], [0.481, 6.482, 6.356], [0.49, 7.967, 5.57], [2.345, 2.781, 5.638], [3.814, 0.568, 5.778], [6.362, 9.153, 10.41], [1.706, 8.206, 9.622], [10.251, 1.86, 12.108], [2.765, 4.144, 6.493], [6.256, 7.944, 6.998], [7.7, 4.043, 10.465], [8.439, 7.984, 12.256], [8.501, 5.274, 8.235], [4.663, 0.7, 12.25], [6.557, 0.323, 5.66], [7.849, 10.387, 6.591], [7.748, 8.535, 13.638], [5.042, 0.627, 15.109], [1.267, 0.123, 5.466], [1.118, 2.642, 9.949], [5.297, 0.058, 7.949], [2.272, 2.344, 8.808], [1.971, 1.234, 7.679], [5.749, 4.013, 7.174], [7.004, 6.656, 6.379], [9.305, 9.001, 11.303], [10.057, 2.219, 23.099], [10.07, 7.34, 19.084], [1.106, 2.007, 17.919], [8.39, 10.335, 17.868], [6.867, 0.473, 19.584], [3.659, 3.968, 23.526], [2.216, 7.466, 22.004], [4.807, 5.716, 23.092], [10.406, 2.038, 16.17], [4.523, 9.746, 18.031], [1.501, 5.535, 17.678], [10.055, 5.718, 23.108], [6.057, 5.717, 21.507], [6.099, 0.466, 23.473], [8.4, 3.774, 18.111], [4.068, 1.843, 18.823], [8.907, 7.469, 23.534], [9.73, 4.154, 16.635], [8.91, 0.475, 23.534], [1.792, 0.378, 19.884], [8.908, 3.967, 23.529], [4.806, 9.214, 23.098], [5.844, 9.016, 19.391], [0.806, 9.211, 21.522], [2.432, 0.884, 16.129], [5.732, 2.448, 19.34], [1.636, 9.255, 17.55], [0.85, 3.97, 23.472], [2.087, 7.26, 19.838], [9.036, 1.85, 18.005], [7.286, 7.546, 19.971], [3.334, 9.215, 21.71], [7.296, 3.99, 19.868], [9.956, 10.392, 16.597], [1.206, 9.819, 15.544], [8.586, 2.219, 21.71], [0.85, 0.468, 23.472], [7.472, 7.468, 22.0], [2.416, 6.023, 15.126], [3.658, 7.466, 23.525], [10.057, 9.218, 23.109], [0.471, 5.582, 19.47], [8.585, 9.22, 21.723], [3.331, 5.717, 21.709], [3.368, 5.77, 18.834], [0.813, 2.217, 21.517], [4.19, 6.095, 17.007], [8.588, 2.054, 15.026], [0.805, 5.721, 21.52], [3.337, 2.215, 21.716], [6.1, 3.973, 23.472], [0.135, 1.744, 19.533], [3.659, 0.464, 23.528], [0.783, 8.877, 19.319], [2.156, 4.401, 19.887], [4.872, 4.469, 19.228], [9.781, 10.358, 19.426], [7.473, 0.469, 22.006], [7.052, 0.443, 16.52], [8.584, 5.719, 21.719], [6.098, 7.463, 23.468], [6.41, 5.867, 19.327], [7.47, 3.97, 22.0], [6.571, 2.096, 15.54], [4.805, 2.216, 23.105], [6.594, 2.831, 17.484], [6.059, 2.223, 21.522], [2.664, 10.193, 13.99], [0.849, 7.469, 23.482], [6.06, 9.212, 21.515], [2.221, 3.966, 22.0], [2.222, 0.465, 22.001], [6.227, 9.057, 13.34], [6.984, 4.306, 15.092], [2.813, 0.577, 18.07], [0.274, 9.138, 12.016], [0.298, 0.932, 14.483], [5.539, 9.537, 16.339], [6.203, 4.398, 12.591], [1.122, 4.971, 15.874], [4.826, 7.175, 19.355], [8.336, 5.691, 15.596], [7.603, 5.606, 17.646], [2.435, 1.942, 12.152], [1.477, 3.298, 15.444], [8.523, 9.93, 14.052], [9.922, 3.849, 19.49], [4.212, 9.218, 13.402], [9.181, 1.033, 13.371], [4.885, 5.825, 14.39], [8.644, 10.461, 11.505], [3.298, 1.546, 14.462], [6.63, 0.268, 11.508]]}, "structure_after_r2SCAN": {"cell_angstrom": [10.5, 10.5, 29.0], "elements": "Si O O O O O O Si O Si O O Si O Si Si O O O O O O O Si O Si Si Si O Si O O Si O Si O O O Si Si O O O O O O Si Si O O O O O O Si Si O O O O O Si Si O O O O Si O Si O Si Hf O O Hf O O Hf Hf Hf O O Hf O O Hf O O O O O O Hf Hf O O Hf O O O O O O O O Hf O O Hf O O Hf Hf O O Hf O O O O O O Hf O Hf O O O Hf O O O Hf Hf Hf Hf O O O O O Hf Hf O O Sc O O Sc O Ti O Sc O O O O O Sc Ti O O Sc Sc", "tags": "111010101010111010011001010101100011111010010110000111001101001101000001211112221112221121212212111211121112221221221211222121111212212121212222111111111111111111111", "positions_angstrom": [[7.655, 3.651, 11.966], [7.257, 8.796, 17.465], [0.247, 6.542, 12.117], [4.388, 4.452, 6.351], [2.498, 7.862, 12.195], [7.135, 4.186, 6.284], [3.228, 9.91, 10.905], [8.097, 5.47, 6.659], [7.537, 2.14, 12.649], [2.338, 1.19, 6.095], [6.325, 1.443, 10.055], [5.652, 2.505, 7.728], [5.768, 7.706, 9.91], [6.894, 6.534, 10.187], [10.4, 5.109, 12.771], [0.326, 8.301, 8.72], [7.9, 7.386, 14.721], [5.387, 7.601, 8.329], [7.51, 8.94, 7.262], [4.989, 3.142, 14.385], [4.303, 8.144, 15.069], [2.685, 3.723, 8.063], [7.8, 0.941, 7.853], [1.028, 2.635, 11.524], [9.202, 10.196, 5.707], [5.77, 4.485, 13.923], [0.176, 9.542, 6.038], [0.929, 7.882, 12.725], [9.549, 5.746, 5.958], [3.505, 0.992, 11.182], [10.4, 5.425, 14.383], [5.148, 8.707, 6.067], [6.307, 1.23, 8.5], [0.181, 9.492, 7.652], [2.89, 8.348, 10.649], [0.834, 8.108, 14.297], [9.575, 8.404, 9.749], [4.244, 7.476, 10.544], [7.321, 5.167, 9.392], [5.132, 10.328, 6.323], [8.919, 4.509, 12.572], [1.743, 5.409, 6.123], [5.978, 4.854, 8.565], [1.052, 4.116, 12.204], [0.517, 6.892, 7.93], [3.495, 1.761, 9.758], [4.061, 6.54, 15.264], [0.481, 6.482, 6.356], [0.49, 7.967, 5.57], [2.345, 2.781, 5.638], [3.814, 0.568, 5.778], [6.221, 9.093, 10.56], [1.734, 8.297, 9.565], [10.172, 1.962, 11.966], [2.765, 4.144, 6.493], [6.256, 7.944, 6.998], [7.769, 3.953, 10.374], [8.391, 7.996, 12.177], [8.501, 5.274, 8.235], [4.7, 0.843, 12.279], [6.557, 0.323, 5.66], [7.849, 10.387, 6.591], [7.811, 8.549, 13.601], [5.179, 0.772, 15.137], [1.267, 0.123, 5.466], [1.108, 2.651, 9.896], [5.297, 0.058, 7.949], [2.272, 2.344, 8.808], [1.971, 1.234, 7.679], [5.749, 4.013, 7.174], [7.004, 6.656, 6.379], [9.285, 9.001, 11.239], [10.355, 2.176, 22.811], [10.365, 7.291, 18.801], [1.414, 2.05, 17.716], [8.634, 10.325, 17.59], [7.165, 0.43, 19.3], [3.958, 3.925, 23.238], [2.515, 7.424, 21.716], [5.106, 5.674, 22.804], [10.786, 1.976, 15.946], [4.79, 9.712, 17.741], [1.783, 5.482, 17.422], [10.354, 5.676, 22.82], [6.355, 5.674, 21.219], [6.397, 0.423, 23.186], [8.7, 3.711, 17.863], [4.35, 1.798, 18.546], [9.206, 7.427, 23.247], [10.047, 4.135, 16.444], [9.209, 0.432, 23.246], [2.101, 0.327, 19.597], [9.207, 3.924, 23.242], [5.104, 9.171, 22.81], [6.107, 8.984, 19.08], [1.105, 9.169, 21.235], [2.454, 0.924, 15.871], [5.997, 2.438, 19.062], [1.945, 9.192, 17.292], [1.148, 3.927, 23.184], [2.376, 7.218, 19.567], [9.346, 1.81, 17.759], [7.571, 7.506, 19.682], [3.633, 9.172, 21.422], [7.584, 3.954, 19.6], [10.244, 10.346, 16.384], [1.424, 9.699, 15.346], [8.885, 2.177, 21.422], [1.149, 0.426, 23.184], [7.771, 7.426, 21.713], [2.568, 6.03, 14.875], [3.957, 7.424, 23.237], [10.356, 9.175, 22.822], [0.749, 5.53, 19.19], [8.884, 9.178, 21.435], [3.629, 5.674, 21.421], [3.648, 5.718, 18.571], [1.112, 2.175, 21.229], [4.416, 6.002, 16.73], [8.906, 2.083, 14.866], [1.103, 5.679, 21.233], [3.636, 2.173, 21.428], [6.398, 3.931, 23.185], [0.416, 1.701, 19.277], [3.958, 0.422, 23.241], [1.059, 8.836, 19.05], [2.44, 4.352, 19.618], [5.158, 4.421, 18.958], [10.072, 10.305, 19.148], [7.772, 0.427, 21.718], [7.348, 0.436, 16.197], [8.883, 5.677, 21.432], [6.397, 7.42, 23.18], [6.699, 5.834, 19.057], [7.768, 3.927, 21.713], [6.788, 2.124, 15.28], [5.104, 2.174, 22.817], [6.885, 2.801, 17.23], [6.358, 2.18, 21.234], [2.883, 10.079, 13.846], [1.148, 7.426, 23.194], [6.358, 9.17, 21.228], [2.52, 3.924, 21.712], [2.521, 0.423, 21.714], [6.286, 9.151, 13.488], [7.12, 4.314, 14.874], [3.094, 0.548, 17.772], [0.265, 9.13, 11.935], [0.496, 0.819, 14.21], [5.818, 9.543, 16.0], [6.28, 4.418, 12.398], [1.315, 4.942, 15.641], [5.111, 7.131, 19.05], [8.512, 5.668, 15.397], [7.886, 5.548, 17.391], [2.379, 1.829, 12.083], [1.714, 3.299, 15.128], [8.657, 9.894, 13.971], [10.193, 3.809, 19.267], [4.265, 9.02, 13.132], [9.364, 0.992, 13.325], [5.038, 5.887, 14.127], [8.65, 10.466, 11.4], [3.524, 1.529, 14.25], [6.658, 0.304, 11.534]]}, "run_times": ["melt and quench of 2 cells with the learned potential PET-MAD, 64 runs (165 atoms): 2,443 to 5,454 s each on 4 vCPUs (AMD EPYC, Intel Xeon).", "r²SCAN relaxation, 128 runs (165 atoms): 82 to 1,142 s each on 16 vCPUs (AMD EPYC, Intel Xeon).", "HSE06 single point, 4 runs (165 atoms): 401 to 666 s each on 16 vCPUs (AMD EPYC)."]}